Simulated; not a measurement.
{"step": "Ru(Me-amd)2(CO)2* → Ru(Me-amd)(CO)2* + Me-amd*", "covered_by": "O*, 8 in the cell, or 5.0 a nm²", "abbreviations": {"Me-amd": "N,N'-dimethylacetamidinate, C4H9N2"}, "face": "Ru(0001)", "about": "Part of a network of reactions for the thermal atomic layer deposition of Ru on itself. The slab was cut from the crystal at rev-vdW-DF2's lattice (a = 2.711, c = 4.276 Å), and is 6.4 Å thick, with its lowest 50% of atoms held. In rev-vdW-DF2's tests of this slab with Cl, CO and an adatom, a finer k-mesh than the energies' moved an energy of adsorption by up to 0.01 eV (0.5%), a wider cell (where the site was the same) by 0.01 eV (0.6%), and more held layers by 0.07 eV (3.3%), where the percentages are of those energies' mean size.", "method": "Plane-wave PAW DFT in our DFT code. rev-vdW-DF2 made the structures and vibrations, from starts that learned potentials proposed, and r²SCAN+rVV10, optB88-vdW and RPBE are single points on those structures. optB88-vdW is close kin to rev-vdW-DF2, so their agreement shows little. RPBE has no dispersion, so it binds large fragments too weakly, to the slab and to each other. A star marks what is adsorbed. Energies are electronic, with no zero-point energy unless they say so. PET-MAD ran with D3 dispersion. The slab is Ru100, with its lowest 50 atoms held, in a cell of 1.59 nm² by 27.5 Å, with a dipole correction. Its k-mesh is 2×2 shifted for structures and 3×3 shifted for energies, which are extrapolated from a Gaussian smearing of 0.2 eV. Each energy had a search for lower electronic states. rev-vdW-DF2's also tested for a magnet, and the other methods have spin only where it found one. In a bond or a structure the slab's atoms are marked (s) and the layer's (l), and z is from the slab's highest atom under the layer alone. Atoms count as bonded within 1.22 times the sum of their covalent radii plus 0.1 Å, and hollows of different stacking aren't told apart. Wavenumbers are with the slab held still, so by the reduced mass the stretch of a bond to one of its atoms is too low, by up to about half where that atom is much the lighter. The layer is held still too, so the stretch of a heavy atom's bond to one of its light atoms can be several times too low. The layer's copies are spectators, and whatever the equation names is added to them. Every structure has that same count, which stay whole on the slab but are arranged anew, and its energy is taken against the layer alone, as its own search arranged it, which needn't be the lowest way. What is added can squeeze the spectators into the rest of a small cell, which can cost more than on a wide face at this coverage. Only a metal atom that is added, bare or in a complex, may bond to spectators, and not if one of its ligands is their like. Any other bond to one counts as another species, and so as another step. Whether such a layer would form, or last at a process's temperature, isn't tested here. Each reactant and product is at its lowest found, in a cell of its own with the whole layer. But Ru(Me-amd)2(CO)2* was sought by landing the free molecule, so a lower form may lie behind a barrier. A path may pass through such a form, and the values still count from the given one.", "the_layer_alone_in_rev-vdW-DF2": {"copies_by_their_bonds": {"O to 3 Ru": 8}}, "search": "The learned potential PET-MAD began 32 scans, tried tops in 112 further arrangements of the spectators, and refined the lowest. A further search put DFT's top on the clean face among the spectators. Another search began from a low pose of Ru(Me-amd)2(CO)2* that DFT had relaxed. DFT tried only the lowest few paths, and a lower one may exist. Moves between sites, of the spectators too, are taken to be faster than the step.", "known_errors": ["Against 15 barriers of small molecules on Ru, Rh, Ir and NiAl, derived from measurements (three are those of functionals that match molecular beams, one of them RPBE), the mean absolute error was 0.41 eV (46% of the mean size) in rev-vdW-DF2, 0.50 (55%) in r²SCAN+rVV10, 0.35 (39%) in optB88-vdW and 0.16 (18%) in RPBE. On average rev-vdW-DF2 put the 7 from the gas 0.56 eV (77%) too low, the 5 splittings on the surface 0.29 eV (31%) too low and the 3 recombinations 0.28 eV (22%) too high. In rev-vdW-DF2, 29 differences between them of over 0.2 eV (0.87 on average) were 58% off, and 86% had the right sign. So rev-vdW-DF2 missed our pass mark (0.2 eV and 25%, with differences under 50% off and 85% right in sign). RPBE met it. Trends between faces are barely tested. No measured case had a halogen, a precursor or a large ligand, or was on Mo or a silicide.", "In all 26 whole reactions that were checked against tabulated enthalpies (of metal halides, carbonyls and RuO₄), all four methods put the way from the gaseous precursor to the film too far uphill, by a mean 1.6 to 1.9 eV a molecule (47% to 57% of the mean size). Their spread doesn't show this error, and how it's shared among the steps is unknown.", "That check is of clean faces. Among spectators only two values were checked, water's binding among O on Ru and CO's barrier to burning among O on Rh (with 0.44 of a layer, against the measured 0.5), and the mean absolute error was 0.18 eV (20% of the mean size) in rev-vdW-DF2, 0.33 (37%) in r²SCAN+rVV10, 0.18 (21%) in optB88-vdW and 0.27 (30%) in RPBE. These are too few for a pass.", "A lower arrangement may exist. A fragment that is no step's reactant has seldom had such a start.", "Of 161 random states and tops on covered faces, a search twice as long from another seed found one lower by over 0.1 eV for 29 (18%), by 1.12 eV at most, and only a higher one for 25. It found one for 1 of the 2 that had none.", "In 14 random cases with no spin in the narrower cells, VASP's r²SCAN+rVV10 gave the saddles' heights over their two ends within 0.008 eV of this program's on average (1.0% of their mean size), and 0.04 eV at worst."], "outcome": "The top is a saddle that was converged on DFT's forces, with a negative curvature along its mode. DFT relaxations from its two sides gave the structures before and after it. Those could stop at 0.05 eV/Å, so either may be a shelf and no true minimum.", "top_above_the_reactants_eV": {"covered": {"rev-vdW-DF2": 0.49, "r²SCAN+rVV10": 0.52, "optB88-vdW": 0.48, "RPBE": 0.41, "range": "0.11 eV, 23% of their mean size (0.04 eV without RPBE)"}, "clean": {"rev-vdW-DF2": 0.33, "r²SCAN+rVV10": 0.4, "optB88-vdW": 0.22, "RPBE": -0.04}}, "top_above_the_free_molecule_eV": {"covered": {"rev-vdW-DF2": -3.34, "r²SCAN+rVV10": -4.03, "optB88-vdW": -3.28, "RPBE": 0.76, "range": "4.79 eV, 168% of their mean size (0.75 eV without RPBE)", "signs": "differ, but only by RPBE's"}, "clean": {"rev-vdW-DF2": -4.39, "r²SCAN+rVV10": -5.13, "optB88-vdW": -4.39, "RPBE": -0.83}}, "rise_of_the_top_from_the_clean_face_eV": {"rev-vdW-DF2": 1.05, "r²SCAN+rVV10": 1.1, "optB88-vdW": 1.11, "RPBE": 1.59, "range": "0.54 eV, 45% of their mean size (0.06 eV without RPBE)", "signs": "agree"}, "entrance": "PET-MAD pressed the molecule through the layer onto the slab and lifted it off in several ways, and DFT relaxed only the highest point of the lowest one or two, with the height of its centre held and springs that keep its bonds from stretching far, which can raise it. A point whose layer then moved by over 0.8 Å is passed over, so the easiest way in may be lower. It lay 1.9 Å from the slab, and at -0.83 eV against the free molecule in rev-vdW-DF2. So no clear barrier over the gas was seen, but the potential may hide one further in. In rev-vdW-DF2 it takes 1.1 eV/Å to hold it there, so it's on a steep slope, and the top lies elsewhere.", "rates": {"about": "By transition-state theory, at kT/h over the highest in free energy of the top and the two sides, with no tunnelling, diffusion or count of equivalent paths. Where two fragments meet, a constant is per site, and is to be multiplied by both coverages. The adsorbate's atoms vibrate harmonically on a rigid slab, with imaginary modes and those under 50 cm⁻¹ raised to that, which understates the entropy of what is loosely bound. They leave out the layer's own vibrations and the entropy of its arrangements. The products apart have no energy here, so no rise to them is counted.", "°C": [200, 300, 400], "forward": {"rev-vdW-DF2_zero_point_change_to_the_top_eV": -0.04, "rev-vdW-DF2_prefactor_over_the_top_at_300_°C_per_s": "2.0e+13", "log10_rate_constant_per_s": {"rev-vdW-DF2": [8.4, 9.3, 9.9], "r²SCAN+rVV10": [8.1, 9.1, 9.7], "optB88-vdW": [8.6, 9.4, 10.1], "RPBE": [9.2, 10.0, 10.5], "range": [1.1, 0.9, 0.8], "range_without_RPBE": [0.5, 0.3, 0.4]}}, "from_the_gas": {"about": "Of an ideal gas that is trapped at every collision, and then either leaves or takes this step, on 15 sites a nm². It assumes a free way to where the path begins, which may be a ready hole in the layer, so the real chance may be orders of magnitude lower.", "collisions_per_site_and_s_at_10_Pa": [4500.0, 4100.0, 3700.0], "log10_chance_per_collision_if_the_way_in_is_free": {"rev-vdW-DF2": [0.0, 0.0, 0.0], "r²SCAN+rVV10": [0.0, 0.0, 0.0], "optB88-vdW": [0.0, 0.0, 0.0], "RPBE": [-20.1, -18.6, -17.6], "range": [20.1, 18.6, 17.6], "range_without_RPBE": [0.0, 0.0, 0.0]}}}, "in_rev-vdW-DF2": {"apart": {"Ru(Me-amd)2(CO)2*": "Ru to 2 Ru; N to 1 Ru (×3); N to 2 Ru; C to 1 Ru"}, "along_the_path": {"before": {"eV_against_the_top_on_the_structures_mesh": -0.48, "parting_Ru1–N27_Å": 2.18, "bonded": "Ru to 2 Ru; N to 1 Ru (×3); N to 2 Ru; C to 1 Ru"}, "top": {"eV_against_the_top_on_the_structures_mesh": 0.0, "parting_Ru1–N27_Å": 3.06, "bonded": "Ru to 3 Ru; N to 1 Ru (×3); N to 2 Ru; C to 1 Ru; O to 1 Ru"}, "after": {"eV_against_the_top_on_the_structures_mesh": -0.05, "parting_Ru1–N27_Å": 3.42, "bonded": "Ru to 3 Ru; N to 1 Ru (×3); N to 2 Ru; C to 2 Ru; O to 1 Ru"}}, "at_the_top": {"bonds_to_the_slab_Å": {"Ru1–Ru(s)": [2.63, 2.78, 2.86], "N6–Ru(s)": [2.13], "N12–Ru(s)": [2.18], "N21–Ru(s)": [2.17, 2.23], "N27–Ru(s)": [2.09], "C34–Ru(s)": [2.05], "O35–Ru(s)": [2.36]}, "own_bonds_Å": {"C2–N6": 1.47, "N6–C7": 1.32, "C7–C8": 1.51, "Ru1–N12": 2.05, "C7–N12": 1.41, "N12–C13": 1.49, "C17–N21": 1.47, "N21–C22": 1.4, "C22–C23": 1.5, "C22–N27": 1.31, "N27–C28": 1.46, "Ru1–C32": 1.87, "C32–O33": 1.17, "Ru1–C34": 1.94, "C34–O35": 1.23}, "bader_charge_e": -0.74, "bader_charges_e": {"Ru1": 0.61, "C2": 0.3, "N6": -1.07, "C7": 0.9, "C8": 0.02, "N12": -0.98, "C13": 0.29, "C17": 0.32, "N21": -1.01, "C22": 0.95, "C23": 0.02, "N27": -1.11, "C28": 0.32, "C32": 0.8, "O33": -1.13, "C34": 0.56, "O35": -1.1}, "work_function_eV": {"the_layer_alone": 5.69, "with_it": 4.39}, "wavenumbers_cm-1": "44i 48 57 75 91 93 96 114 117 123 132 135 144 154 171 187 194 202 226 228 233 246 260 267 273 304 313 334 355 404 405 410 434 437 459 473 487 510 512 523 527 531 565 604 609 776 787 934 938 985 992 998 1013 1056 1061 1069 1072 1077 1089 1090 1113 1114 1121 1240 1254 1344 1348 1349 1369 1373 1389 1393 1404 1405 1412 1413 1415 1427 1430 1441 1445 1458 1469 1484 1515 1531 1881 2747 2897 2923 2926 2933 2950 2958 2958 2990 2992 3002 3008 3011 3018 3021 3070 3086 3104", "to_the_nearest_spectators_Å": ["H14–O(l) 2.45", "H3–O(l) 2.51", "H14–O(l) 2.52"], "structure_Å": "Ru1 0.00 0.00 2.16; C2 -4.12 1.95 2.83; H3 -4.93 1.50 2.24; H4 -4.11 1.45 3.81; H5 -4.38 3.01 2.97; N6 -2.85 1.83 2.10; C7 -1.75 2.00 2.80; C8 -1.84 2.33 4.28; H9 -0.86 2.29 4.77; H10 -2.26 3.33 4.41; H11 -2.49 1.62 4.80; N12 -0.49 2.00 2.18; C13 0.53 2.85 2.85; H14 1.47 2.77 2.30; H15 0.73 2.53 3.88; H16 0.19 3.91 2.85; C17 -3.56 -1.31 2.53; H18 -4.17 -0.62 1.90; H19 -3.20 -0.68 3.37; H20 -4.24 -2.09 2.90; N21 -2.43 -1.86 1.77; C22 -1.53 -2.58 2.56; C23 -1.93 -2.96 3.95; H24 -2.87 -3.55 3.88; H25 -1.18 -3.59 4.44; H26 -2.12 -2.10 4.60; N27 -0.42 -3.03 2.00; C28 0.61 -3.66 2.82; H29 0.71 -3.18 3.80; H30 1.57 -3.57 2.30; H31 0.41 -4.74 2.95; C32 0.13 -0.37 3.99; O33 0.23 -0.61 5.13; C34 1.85 -0.36 1.74; O35 2.99 -0.54 2.15; Ru(s) -1.69 -0.75 -0.02; Ru(s) -0.33 1.74 0.02; Ru(s) 1.08 -0.73 -0.13; Ru(s) -3.02 1.66 -0.02; Ru(s) -3.02 -2.98 0.00; Ru(s) -0.26 -3.05 -0.08; Ru(s) 3.72 -0.71 -0.09; O(l) 2.29 4.79 1.18; O(l) -7.03 2.40 1.21; O(l) 3.69 2.36 1.20"}}, "notes": ["Where a top lies below the reactants or the products, the barrier is only the rise to the higher of those.", "In RPBE the reactant lies above the free molecule at this structure, so barriers and rates from that state mean little there."], "run_times": ["a search for a fragment's layers with the learned potential PET-MAD (137 atoms): 3,325 s on 16 vCPUs (AMD EPYC).", "anneals by molecular dynamics, and relaxations with a learned potential, and not DFT (108 atoms): 91 s on one shared H100.", "relaxations with a learned potential, and not DFT (108 atoms): 1 s on one shared H100.", "rev-vdW-DF2 relaxation of a slab in our DFT code, 4 runs (108 atoms): 76 to 169 s each on 16 vCPUs (AMD EPYC).", "rev-vdW-DF2 single point on a slab in our DFT code, with a search for lower electronic states, 3 runs (108 atoms): 48 to 780 s each on 16 vCPUs (AMD EPYC).", "a search for a fragment's poses with the learned potential PET-MAD (135 atoms): 962 s on 16 vCPUs (AMD EPYC).", "a search for a step's saddles with the learned potential PET-MAD, 4 runs (135 to 143 atoms): 463 to 4,460 s each on 16 vCPUs (AMD EPYC, Intel Xeon).", "a search for a fragment's poses among spectators with the learned potential PET-MAD (143 atoms): 2,121 s on 16 vCPUs (AMD EPYC).", "rev-vdW-DF2 search for a saddle and its ends in our DFT code, with the learned potential PET-MAD choosing the steps, 2 runs (143 atoms): 4,934 to 8,016 s each on 16 vCPUs (AMD EPYC, Intel Xeon).", "r²SCAN+rVV10 single point on a slab in our DFT code, with a search for lower electronic states, 2 runs (108 to 143 atoms): 284 to 1,071 s each on 16 vCPUs (AMD EPYC, Intel Xeon).", "optB88-vdW single point on a slab in our DFT code, with a search for lower electronic states, 2 runs (108 to 143 atoms): 93 to 903 s each on 16 vCPUs (AMD EPYC, Intel Xeon).", "RPBE single point on a slab in our DFT code, with a search for lower electronic states, 2 runs (108 to 143 atoms): 75 to 272 s each on 16 vCPUs (AMD EPYC, Intel Xeon).", "a run of our DFT code that needed more memory (143 atoms): 267 s on 16 vCPUs (AMD EPYC).", "rev-vdW-DF2 single point on a slab in our DFT code, with a search for lower electronic states (143 atoms): 771 s on 32 vCPUs (AMD EPYC).", "rev-vdW-DF2 force constants of an adsorbate by finite differences in our DFT code, 6 runs (143 atoms): 1,443 to 2,708 s each on 16 vCPUs (AMD EPYC, Intel Xeon)."]}